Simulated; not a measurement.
{"formula": "Ag2AuIn", "space_group": "I4/mmm", "property": "Bader charges", "method": {"name": "r²SCAN, with Bader's analysis of the density", "program": "our DFT code", "known_error": "In our tests on over 100 crystals, our DFT code's and VASP's mean charges of an element differed by 0.01 e in the median, and by about 0.3 e at most, in perchlorates, where our DFT code's match a calculation with all the electrons."}, "notes": ["A Bader charge is not an oxidation state: in a salt it's usually smaller, and in an alloy it also counts how the atoms share the space.", "Our own script averages the atoms' charges, and gives any maximum of the density on a bond between two like atoms of a non-metal or metalloid to those atoms.", "Electrons between the atoms, as in an electride, count as an atom's unless the density has a maximum there.", "The values leave out spin–orbit coupling."], "structure": {"cell": {"a": 4.088, "c": 8.792}, "sites": [["Ag", "4d", 0, 0.5, 0.25], ["Au", "2a", 0, 0, 0], ["In", "2b", 0, 0, 0.5]], "relaxed_in": "r²SCAN", "starting_structure": "a calculated one from the Alexandria database"}, "values": {"mean_charges_e": {"Ag": -0.01, "Au": -0.62, "In": 0.65}, "mean_basin_volumes_Å3": {"Ag": 17.5, "Au": 21.4, "In": 17.1}}, "ground_state": {"method": "r²SCAN", "program": "our DFT code", "energy_above_hull_meV_per_atom": 27, "magnetic_order": "none"}, "notes_on_the_results": {"notes": ["The remaining notes are on the crystal's structure and ground state.", "The crystal's relaxation began in space group Immm with 4 atoms in the primitive cell, and ended within 0.03 Å of the higher symmetry of space group I4/mmm."]}, "run_times": {"this_property": ["Our DFT code, r²SCAN single point with Bader charges (4 atoms, 3,072 k-points): 35 s on 16 vCPUs (AMD EPYC)."]}}